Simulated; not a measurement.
{"formula": "Rb3U3SnSe8", "space_group": "R-3m", "property": "band gap", "method": {"name": "HSE06, without phonons or spin–orbit coupling", "program": "dft", "known_error": "We have no test on such magnets, and in our tests on four magnetic dioxides of actinides HSE06 missed the measured gap by 0.3 eV on average."}, "notes": ["The least direct gap is taken within one spin.", "HSE06's band edges were sought on its k-mesh, at points where the ground state's bands lie at or near their edges, and where its own levels pointed to a narrower gap. So a place that symmetry doesn't fix is usually taken from those bands, and is only rough.", "HSE06 with spin–orbit coupling isn't set up here for magnets.", "Spin–orbit coupling, which is left out, splits a partly filled f shell, and may change this gap markedly.", "Coordinates of k are in the reciprocal axes of the conventional cell.", "The remaining notes are on the crystal's structure and ground state.", "A partly filled 5f shell has several states in r²SCAN, and a calculation can end in one that is up to 0.1 eV per atom above the lowest, with another gap and another ranking of the magnetic orders.", "The ground state's moments on uranium are the spins alone, without the orbital moments that spin–orbit coupling brings. The real moments on uranium, and their order, may be quite different, or they may vanish.", "r²SCAN puts the filled 5f levels of uranium too high and the empty ones too low, which can close a gap, and then makes its magnetic order unreliable.", "r²SCAN+rVV10 can give a metal moments that are too large, or that the real one lacks, and can choose the wrong order."], "caution": "Some of these results are doubtful; see the notes after them.", "structure": {"cell": {"a": 8.525, "c": 23.581}, "sites": [["Rb", "9d", 0.5, 0, 0.5], ["U", "9e", 0.5, 0, 0], ["Sn", "3a", 0, 0, 0], ["Se", "6c", 0, 0, 0.267], ["Se", "18h", 0.1593, 0.8407, 0.6013]], "relaxed_in": "r²SCAN+rVV10", "starting_structure": "a calculated one from the Alexandria database"}, "values": {"band_gap_eV": 0.72, "gap_type": "indirect", "valence_top_at": "Γ", "conduction_bottom_at": "zone-boundary point k = (0.5, 0, 0.5)", "least_direct_gap_eV": 0.85, "least_direct_gap_at": "near k = (0.4, 0.2, 0.5)", "band_gap_with_spin_orbit_eV": null}, "ground_state": {"method": "r²SCAN+rVV10", "program": "dft", "energy_above_hull_meV_per_atom": 5, "band_gap_eV": 0.0, "band_gap_with_spin_orbit_eV": 0.0, "magnetic_order": "ferromagnetic", "kind_of_order_is_decided_in_this_method": false}, "notes_on_the_results": {"notes": ["Both edges belong to the majority spin.", "HSE06's state is the lower of two that were found with the d or f orbitals filled differently, by 20 meV per atom.", "The structure was relaxed as a metal's, since r²SCAN+rVV10 leaves it no gap.", "The remaining notes are on the crystal's structure and ground state.", "The magnetic order is undecided, since the lowest states are too close to rank with confidence."]}, "run_times": {"this_property": ["HSE06 single point with band energies, 3 runs (15 atoms, 50 k-points, spin-polarised): from 15 min (bands at 3 k-points) to 85 min (bands at 18 k-points) on 32 vCPUs (Intel Xeon), summing to 3.1 h.", "PBEsol+U single point, 2 runs (15 atoms, 9 k-points, spin-polarised): 15 s to 2.9 min each on 4 vCPUs (Intel Xeon).", "PBEsol+U search for the lowest filling of the orbitals (15 atoms, 9 k-points, spin-polarised, light settings): 18 min on 4 vCPUs (Intel Xeon).", "Together these used 99 vCPU-hours."]}}